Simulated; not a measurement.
{"formula": "Ba3MgTiWO9", "space_group": "P6_3mc", "property": "Pockels effect", "method": {"name": "r²SCAN perturbation theory for χ⁽²⁾, the Raman tensors, the Born charges and the vibrations at Γ, in a clamped cell at 0 K and at low optical frequency", "program": "The DFT code, with our own scripts for combining those by Veithen, Gonze and Ghosez's formula", "known_error": "In our tests on ten bulk crystals with gaps over 1.5 eV in r²SCAN, a main entry was typically 16% from the measured one and 0.6 to 1.3 times it, but three or four times off against films of AlN and GaN, and other entries were rougher."}, "notes": ["r is in Voigt's notation, with x along a and z along c. Symmetry gives the entries that aren't listed, and all change sign in the inverted crystal.", "Each largest value is over all polarisations of the light and directions of the field. The field's sense, which isn't given, is the one that makes r positive, and its parts' signs follow that.", "A field E changes the refractive index n by −n³rE/2.", "The values leave out spin–orbit coupling.", "The remaining notes are on the crystal's structure and ground state.", "In a wide-gap oxide of Ti, V, Nb, Ta, Mo or W, the gap in r²SCAN is typically 0 to 15% below the measured edge of absorption, by our tests."], "structure": {"cell": {"a": 5.801, "c": 14.18}, "sites": [["Ba", "2a", 0, 0, 0], ["Ba", "2b", "1/3", "2/3", 0.146], ["Ba", "2b", "1/3", "2/3", 0.8379], ["Mg", "2a", 0, 0, 0.243], ["Ti", "2b", "1/3", "2/3", 0.6019], ["W", "2b", "1/3", "2/3", 0.4003], ["O", "6c", 0.1711, 0.8289, 0.6611], ["O", "6c", 0.1737, 0.8263, 0.331], ["O", "6c", 0.4825, 0.5175, 0.4907]], "relaxed_in": "r²SCAN", "starting_structure": "a calculated one from the Materials Project"}, "values": {"largest_r_pm_per_V": 1.84, "largest_n3r_pm_per_V": 15.7, "largest_n3r_over_the_permittivity_along_the_field_pm_per_V": 0.69, "of_the_largest_r": {"light_polarised": "along c", "field": "along c", "electrons_part_pm_per_V": 0.59, "ions_part_pm_per_V": 1.24, "clamped_permittivity_along_the_field": 22.6, "vibrations_that_give_most": [{"frequency_cm-1": 99, "part_pm_per_V": 2.05, "kinetic_energy": "90% on Ba"}, {"frequency_cm-1": 89, "part_pm_per_V": -1.82, "kinetic_energy": "94% on Ba"}, {"frequency_cm-1": 111, "part_pm_per_V": -0.8, "kinetic_energy": "60% on Ba, 23% on W and 12% on O"}]}, "r_pm_per_V": {"r33": 1.84, "r13": 0.26, "r51": -0.18}, "electrons_parts_pm_per_V": {"r33": 0.59, "r13": -0.15, "r51": -0.15}, "ions_parts_pm_per_V": {"r33": 1.24, "r13": 0.41, "r51": -0.03}, "refractive_indices_for_light_polarised": {"across c": 2.03, "along c": 2.044}}, "ground_state": {"method": "r²SCAN", "program": "dft", "energy_above_hull_meV_per_atom": 10, "magnetic_order": "none"}, "notes_on_the_results": {"notes": ["The electrons' response keeps r²SCAN's own gap, which is about 3.3 eV on its k-mesh, though a mesh can miss the band edges. The cell is clamped, as above its acoustic resonances, so the part that a piezoelectric strain adds is left out.", "The product n³r is largest for about the same light and field as r.", "The ratio of n³r to the clamped permittivity along the field is largest for about the same light and field as r."]}, "run_times": {"this_property": ["r²SCAN DFPT Raman tensors and χ⁽²⁾ with their ground state (30 atoms, 18 k-points, 32-point k-mesh for the density and further k-points of its own for the field's response): 4.6 min on 16 vCPUs (Intel Xeon).", "r²SCAN DFPT Γ-point phonons, permittivity and Born charges with their ground state (30 atoms, 32 k-points, further k-points of its own for the field's response): 2.8 min on 16 vCPUs (Intel Xeon).", "Together these used 2.0 vCPU-hours."]}}